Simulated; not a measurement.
{"formula": "La4Zn3In5", "space_group": "Pm", "property": "orbital make-up of the electronic states", "method": {"name": "r²SCAN, with Löwdin's projections of the states", "program": "our DFT code", "known_error": "In our tests on 61 crystals, our DFT code and VASP agreed within 0.05 eV on a centre and 1 point on a share nine times in ten, but another choice of orbitals often changes a share by 10 to 60% of itself, and typically moves a centre by 0.1 eV, or by 0.3 for an early metal's d and 0.7 for a metal's p."}, "notes": ["Our DFT code projects the states on free atoms' orbitals, made orthogonal by Löwdin's method, and our own script averages over energy, so counts and shares are approximate.", "A shell's centre is the mean energy of the middle 80% of its filled states, over all its element's atoms, and its marks are the means around their 10% and 90% points. Its count includes its share of the bonds, so a formally empty shell has one too.", "In our tests against measurement (in arXiv:1505.05245 and arXiv:2007.11150), r²SCAN put the d states of Zn and Cd 1.6 to 3.2 eV too high.", "Energies are from the Fermi level, and states are counted down to −12 eV, or −17 for La 5d, Zn 3d, In 5s and In 5p. A shell may have gaps between its marks, so its centre is a mean and needn't be a level. Weight in a distant band can pull a mark far out, and the centre too.", "Densities of states are of both spins, and are converged to about 5%, except beside narrow peaks and in dips. Those at the Fermi level are averaged over about 0.1 eV, so beside a steep edge they take in its tail.", "The rest of the states lies in shells that aren't named, such as most elements' outer s, or in no orbital, as between the atoms. Most metals' empty p shells aren't projected on, so their neighbours' counts and shares take in part of that weight.", "The d shell of La is wide enough to take in part of the neighbours' states, so its weight in the filled states and at the Fermi level can be too high.", "The f shell of La is empty in the free atom, so its count is mixed in from other states, and its weight in the filled states and at the Fermi level depends much on the projection.", "These states are calculated without spin–orbit coupling, which would split In 5p."], "caution": "The crystal's structure or ground state is in some doubt; see the notes after the results.", "structure": {"cell": {"a": 7.822, "b": 4.839, "c": 8.388, "beta": 90}, "sites": [["La", "1a", 0, 0, 0], ["La", "1a", 0.4893, 0, -0.0047], ["La", "1b", 0.0075, 0.5, 0.5015], ["La", "1b", 0.496, 0.5, 0.5074], ["Zn", "1a", 0.2031, 0, 0.3345], ["Zn", "1a", 0.6944, 0, 0.6713], ["Zn", "1b", 0.2002, 0.5, 0.8343], ["In", "1a", 0.2708, 0, 0.6663], ["In", "1a", 0.782, 0, 0.3481], ["In", "1b", 0.2625, 0.5, 0.169], ["In", "1b", 0.777, 0.5, 0.8235], ["In", "1b", 0.7095, 0.5, 0.1663]], "relaxed_in": "r²SCAN", "starting_structure": "a guess, made by putting other elements into another crystal's structure, and relaxing or resizing it with learned potentials"}, "values": {"filled_shells": {"La 5d": {"electrons_per_atom": 2.3, "centre_eV": -2.2, "lower_mark_eV": -5.9, "upper_mark_eV": -0.6}, "La 4f": {"electrons_per_atom": 0.1, "centre_eV": -1.55, "lower_mark_eV": -4.3, "upper_mark_eV": -0.5}, "Zn 3d": {"electrons_per_atom": 9.9, "centre_eV": -7.51, "lower_mark_eV": -7.7, "upper_mark_eV": -7.4}, "In 5s": {"electrons_per_atom": 1.2, "centre_eV": -5.91, "lower_mark_eV": -7.7, "upper_mark_eV": -3.1}, "In 5p": {"electrons_per_atom": 2.4, "centre_eV": -2.12, "lower_mark_eV": -5.4, "upper_mark_eV": -0.9}}, "states_at_the_fermi_level_per_eV_per_atom": 0.48, "mean_states_per_eV_per_atom_in_ranges_from_the_fermi_level": {"−1.5 to 0 eV": 0.58, "−0.3 to 0 eV": 0.26, "0 to 0.3 eV": 0.6, "0 to 1.5 eV": 0.83}, "shares_at_the_fermi_level_percent": {"La 5d": 67, "In 5p": 20, "La 4f": 4, "In 5s": 1, "Zn 3d": 1, "the rest": 7}, "states_at_the_fermi_level_per_eV_per_atom_of_its_element": {"La 5d": 0.95, "La 4f": 0.064, "Zn 3d": 0.011, "In 5s": 0.011, "In 5p": 0.23}}, "ground_state": {"method": "r²SCAN", "program": "our DFT code", "energy_above_hull_meV_per_atom": 4, "magnetic_order": "none"}, "notes_on_the_results": {"notes": ["Within 1.5 eV of the Fermi level the density of states, per eV and atom and averaged over about 0.1 eV, is highest (1.94) at the upper end of that range. Within 1.5 eV of the Fermi level it is lowest (0.070) at −0.40 eV.", "The remaining notes are on the crystal's structure and ground state.", "The crystal's relaxation moved far from the starting structure."]}, "run_times": {"this_property": ["Our DFT code, r²SCAN single point with density of states (12 atoms, 200 k-points, 1,008-point k-mesh for the density of states): 2.2 min on 16 vCPUs (AMD EPYC)."]}}